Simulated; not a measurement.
{"formula": "TbB3O6", "space_group": "C2/c", "property": "electric field gradients and quadrupole couplings", "method": {"name": "r²SCAN", "program": "our DFT code", "known_error": "In our tests on 74 crystals, 83 quadrupole couplings of various elements lay typically 10% from the measured ones, and within 25% four times in five, though small ones can be far off."}, "notes": ["The gradients are for atoms at rest. Vzz is the tensor's principal value of largest size. A coupling is the size of eQVzz/h, for the isotope's tabulated quadrupole moment Q (Stone, IAEA, INDC(NDS)-0833, 2021). A site's number counts its element's sites in the structure's order.", "Any hyperfine field from the 4f moments of Tb is left out.", "The remaining notes are on the crystal's structure and ground state.", "A real form can lie above another if it is made at high pressure or temperature. DFT can also misrank two forms, as r²SCAN puts rutile above anatase, and hcp Co above bcc.", "Tb is calculated as trivalent, with its 4f electrons held in the core, so their moment and levels are left out. Its PAW file is pslibrary's, regenerated with an added f projector that was set by agreement with VASP.", "Tb's filled 4f level can really lie above the anions' bands, and narrow the gap greatly.", "The gap in r²SCAN is usually too narrow, unless a real 4f level lies inside it."], "caution": "Some of these results are doubtful; see the notes after them.", "values": {"sites": {"Tb": {"Vzz_1e21_V_per_m2": null}, "B1": {"Vzz_1e21_V_per_m2": 0.139, "asymmetry": 0.67, "Vzz_axis": "at 69° to its shortest bond (to O)", "isotope": "11B", "quadrupole_coupling_size_MHz": 0.136, "highest_NQR_line_MHz": 0.073}, "B2": {"Vzz_1e21_V_per_m2": 2.79, "asymmetry": 0.42, "Vzz_axis": "at 87° to its shortest bond (to O)", "isotope": "11B", "quadrupole_coupling_size_MHz": 2.74, "highest_NQR_line_MHz": 1.41}, "O1": {"Vzz_1e21_V_per_m2": -9.67, "asymmetry": 1.0, "isotope": "17O", "quadrupole_coupling_size_MHz": 5.99, "highest_NQR_line_MHz": 1.59}, "O2": {"Vzz_1e21_V_per_m2": 8.4, "asymmetry": 0.97, "isotope": "17O", "quadrupole_coupling_size_MHz": 5.2, "highest_NQR_line_MHz": 1.38}, "O3": {"Vzz_1e21_V_per_m2": -5.16, "asymmetry": 0.58, "isotope": "17O", "quadrupole_coupling_size_MHz": 3.19, "highest_NQR_line_MHz": 0.904}}}, "structure": {"cell": {"a": 9.613, "b": 7.992, "c": 6.178, "beta": 126.03}, "sites": [["Tb", "4e", 0, 0.2019, 0.25], ["B", "4e", 0, 0.7799, 0.25], ["B", "8f", 0.225, 0.4367, 0.0898], ["O", "8f", 0.1011, 0.3135, 0.997], ["O", "8f", 0.1045, 0.1094, 0.7055], ["O", "8f", 0.2005, 0.4061, 0.5061]], "relaxed_in": "r²SCAN", "starting_structure": "a measured one from the Crystallography Open Database"}, "ground_state": {"method": "r²SCAN", "program": "our DFT code", "energy_above_hull_meV_per_atom": 25, "magnetic_order_without_4f_moments": "none"}, "notes_on_the_results": {"notes": ["In 10²¹ V/m², Vzz comes out as −11.7 (asymmetry 0.06) at Tb. That isn't given as a value, since the 4f electrons are frozen as a round shell, which leaves out their own gradient.", "By Löwdin's projections, B1's p orbital along the axis of Vzz holds 0.58 electrons, and the two across it 0.59 each on average; B2's p orbital along the axis of Vzz holds 0.48 electrons, and the two across it 0.64 each on average. These counts move charge from anions to cations, so they compare only between sites with like neighbours, and to about 0.03 electron. In our tests an imbalance of under 0.2 electron followed the gradient poorly.", "Where the asymmetry is near 1, Vzz's sign and axis say little.", "The remaining notes are on the crystal's structure and ground state.", "The crystal lies 25 meV per atom above another structure of this formula, one from the Materials Project in space group Pnma."]}, "run_times": {"this_property": ["Our DFT code, r²SCAN single point with electric field gradients (20 atoms, 6×6×6 k-mesh): 5 s on 16 vCPUs (AMD EPYC).", "Our DFT code, r²SCAN single point (20 atoms, 6×6×6 k-mesh): 11 s on 16 vCPUs (AMD EPYC).", "Together these used 4.3 vCPU-minutes."]}}